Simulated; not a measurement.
{"formula": "CaGaIrO6", "space_group": "P-31c", "property": "band gap", "method": {"name": "HSE06, without phonons or spin–orbit coupling", "program": "dft", "known_error": "In our one test on a magnet of a 4d or 5d metal HSE06's gap was about 2 eV wider than the measured one, and in 44 magnetic insulators of 3d metals it missed by 0.7 eV on average."}, "notes": ["Whether the gap is direct is judged in the zone of the magnetic cell, which is twice as large as the crystal's primitive cell and folds its bands.", "HSE06 with spin–orbit coupling isn't set up here for magnets.", "Spin–orbit coupling, which is left out, may change this gap.", "An atomic sphere holds only a third to three quarters of a 4d or 5d ion's spin.", "The remaining notes are on the crystal's structure and ground state.", "Without a U, r²SCAN can turn an insulating oxide or halide with moments into a metal.", "The magnetic orders were compared without spin–orbit coupling, which is strong on Ir, and can change which is lowest.", "r²SCAN can give a metal moments that are too large, or that the real one lacks, and can choose the wrong order."], "caution": "Some of these results are doubtful; see the notes after them.", "values": {"band_gap_eV": 0.18, "gap_type": "indirect", "least_direct_gap_eV": 0.26, "band_gap_with_spin_orbit_eV": null, "sizes_of_the_largest_moments_within_atomic_spheres_μB": {"Ir": 0.82, "O": 0.25}}, "structure": {"cell": {"a": 5.109, "c": 9.971}, "sites": [["Ca", "2b", 0, 0, 0], ["Ga", "2c", "1/3", "2/3", 0.25], ["Ir", "2d", "2/3", "1/3", 0.25], ["O", "12i", 0.0109, 0.373, 0.6447]], "relaxed_in": "r²SCAN", "starting_structure": "a calculated one from the Alexandria database"}, "ground_state": {"method": "r²SCAN", "program": "dft", "energy_above_hull_meV_per_atom": 85, "band_gap_eV": 0.0, "band_gap_with_spin_orbit_eV": 0.0, "magnetic_order": "antiferromagnetic"}, "notes_on_the_results": {"notes": ["HSE06 can hold up moments and open a false gap in a compound of a 4d or 5d metal that is really a metal, as many ruthenates and molybdates are.", "The remaining notes are on the crystal's structure and ground state.", "In its magnetic order, a distortion strains the crystal by up to 0.6% and shifts atoms by up to 0.03 Å, which is averaged out in the structure that is given."]}, "run_times": {"this_property": ["HSE06 single point with band energies, 3 runs (36 atoms, 45 k-points, spin-polarised): from 2.3 min (bands at 7 k-points) to 2.6 min (bands at 12 k-points) on 32 vCPUs (AMD EPYC), summing to 7.3 min.", "PBEsol+U single point, 6 runs (36 atoms, 6 k-points, spin-polarised): 12 to 20 s each on 4 vCPUs (AMD EPYC), summing to 93 s.", "PBEsol+U search for the lowest filling of the orbitals (36 atoms, 6 k-points, spin-polarised, light settings): 92 s on 4 vCPUs (AMD EPYC).", "Together these used 4.1 vCPU-hours."]}}